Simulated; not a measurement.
{"formula": "Ag6W3O8(TeO3)4", "space_group": "C2/c", "property": "spin–orbit splittings at the band edges", "method": {"name": "r²SCAN with spin–orbit coupling", "program": "dft", "known_error": "In our tests on 11 semiconductors with no atom heavier than tellurium, r²SCAN's split-off energies were typically 5% under the measured ones (in Carrier and Wei, arXiv:cond-mat/0403409), while its gaps are usually too narrow, and its spin splittings have had only one test against measurement (Sakano et al., arXiv:1205.3005)."}, "notes": ["The bands, and so the gap, were made self-consistent with spin–orbit coupling, with no atom moved.", "The crystal has an inversion, which with time reversal keeps every level twofold, so no band's spins are split.", "Coordinates of k are in the reciprocal axes of the conventional cell.", "The remaining notes are on the crystal's structure and ground state.", "r²SCAN puts Cu's and Ag's filled d levels too high, so such a compound's gap is typically 0.8 to 1.5 eV too narrow, and can close.", "With spin–orbit coupling a gap in r²SCAN is usually too narrow, so it needn't be nearer the real one than the gap without."], "caution": "The crystal's structure or ground state is in some doubt; see the notes after the results.", "structure": {"cell": {"a": 29.822, "b": 6.733, "c": 9.532, "beta": 91.77}, "sites": [["Ag", "8f", 0.0289, 0.1014, 0.4054], ["Ag", "8f", 0.1062, 0.15, 0.7025], ["Ag", "8f", 0.1846, 0.1819, 0.9814], ["W", "4e", 0, 0.5645, 0.25], ["W", "8f", 0.1648, 0.3074, 0.344], ["Te", "8f", 0.08, 0.3584, 0.037], ["Te", "8f", 0.2293, 0.3687, 0.6455], ["O", "8f", 0.0296, 0.3053, 0.1482], ["O", "8f", 0.0329, 0.2726, 0.6518], ["O", "8f", 0.0463, 0.4968, 0.8893], ["O", "8f", 0.0828, 0.1156, 0.9465], ["O", "8f", 0.1248, 0.1861, 0.2304], ["O", "8f", 0.1473, 0.4392, 0.8369], ["O", "8f", 0.1499, 0.2374, 0.5163], ["O", "8f", 0.2075, 0.367, 0.1743], ["O", "8f", 0.2091, 0.0567, 0.336], ["O", "8f", 0.2278, 0.4119, 0.4474]], "relaxed_in": "r²SCAN", "starting_structure": "a measured one from the Crystallography Open Database"}, "values": {"r²SCAN_gap_without_the_coupling_eV": 2.8, "r²SCAN_gap_with_the_coupling_eV": 2.69, "valence_top_at": "near k = (0.5, 0.17, 0)", "conduction_bottom_at": "zone-boundary point k = (0.5, 0.5, −0.5)", "valence_spin_splitting_meV": 0, "valence_spin_splitting_coefficient_α_eV_Å": 0, "conduction_spin_splitting_meV": 0, "conduction_spin_splitting_coefficient_α_eV_Å": 0}, "ground_state": {"method": "r²SCAN", "program": "dft", "energy_above_hull_meV_per_atom": 10, "magnetic_order": "none"}, "notes_on_the_results": {"notes": ["Without the coupling, neither edge is a threefold level that lies clear of the other bands, so no split-off energy is given.", "The remaining notes are on the crystal's structure and ground state.", "The ground state's band edges weren't searched for again with spin–orbit coupling, so its gap with that may be too wide."]}, "run_times": {"this_property": ["r²SCAN+SOC single point with band energies (66 atoms, 15 k-points, with a search for the band edges over many further k-points): 99 s on 16 vCPUs (AMD EPYC)."]}}